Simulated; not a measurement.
{"formula": "MgHgSeS", "space_group": "R3m", "property": "Seebeck coefficient against doping and temperature", "of": {"carriers": "electrons"}, "method": {"name": "Boltzmann equation at a constant relaxation time, on r²SCAN's bands with spin–orbit coupling and without rVV10", "program": "The DFT code and BoltzTraP2 26.3.1", "known_error": "In our tests on 18 doped crystals with gaps under 1 eV in r²SCAN, it missed 76 measured coefficients by 24 μV/K in the median, and nine in ten by under 100."}, "notes": ["BoltzTraP2 interpolated the bands from 144 k-points that symmetry leaves distinct, and misses further points near the edges by about 1 meV.", "Each mass is that of one parabolic band with as many electrons and the same conductivity or Seebeck coefficient. Those are of the electrons alone, and count the undoped crystal's own among them.", "The values without an axis are for grains of all orientations side by side.", "While one sign of carrier conducts, the coefficient depends on how the relaxation time changes with energy, and not on its length. The second set of values has scattering in proportion to the density of states, which in doped crystals missed measurements by more, nearly always falling short, and sometimes had the wrong sign.", "The highest power factor is sought among the dopings of 10¹⁷ to 10²¹ per cm³ that give the coefficient the carriers' own sign, and leave the Fermi level within 0.5 eV of the gap.", "Doping only moves the Fermi level in the static crystal's bands, which is crude at 10²¹ per cm³. Phonon drag and polarons are left out, and whether the crystal can be so doped or so heated isn't calculated.", "The remaining notes are on the crystal's structure and ground state.", "Without spin–orbit coupling, a narrow gap in r²SCAN+rVV10 of a compound of Sb, Te, Hg or Tl can be too wide as well as too narrow."], "caution": "Some of these results are doubtful; see the notes after them.", "structure": {"cell": {"a": 4.172, "c": 20.421}, "sites": [["Mg", "3a", 0, 0, 0], ["Hg", "3a", 0, 0, 0.4888], ["Se", "3a", 0, 0, 0.8739], ["S", "3a", 0, 0, 0.3639]], "relaxed_in": "r²SCAN+rVV10", "starting_structure": "a calculated one from the Alexandria database"}, "values": {"net_doping_per_cm3": [1e+18, 1e+19, 1e+20, 1e+21], "seebeck_coefficient_microvolt_per_K": {"300 K": [-218, -75, -23, null], "600 K": [-309, -137, -45, null], "900 K": [-343, -186, -68, null]}, "seebeck_coefficient_with_scattering_by_density_of_states_microvolt_per_K": {"300 K": [-167, -38, -3, null], "600 K": [-249, -82, -8, null], "900 K": [-293, -121, -15, null]}, "seebeck_coefficient_by_axis_microvolt_per_K": {"a": {"300 K": [-218, -74, -22, null], "600 K": [-308, -136, -44, null], "900 K": [-336, -184, -66, null]}, "c": {"300 K": [-220, -77, -24, null], "600 K": [-313, -141, -48, null], "900 K": [-363, -190, -71, null]}}, "conductivity_over_relaxation_time_1e18_per_ohm_m_s": {"300 K": [0.23, 2.0, 13, null], "600 K": [0.21, 1.9, 12, null], "900 K": [0.21, 1.8, 12, null]}, "conductivity_over_relaxation_time_by_axis_1e18_per_ohm_m_s": {"a": {"300 K": [0.27, 2.3, 14, null], "600 K": [0.24, 2.1, 14, null], "900 K": [0.24, 2.0, 13, null]}, "c": {"300 K": [0.17, 1.5, 10, null], "600 K": [0.15, 1.4, 9.9, null], "900 K": [0.15, 1.3, 9.7, null]}}, "undoped_seebeck_coefficient_microvolt_per_K": {"600 K": -431, "900 K": -294}, "undoped_seebeck_coefficient_with_scattering_by_density_of_states_microvolt_per_K": {"600 K": -586, "900 K": -386}, "undoped_seebeck_coefficient_by_axis_microvolt_per_K": {"a": {"600 K": -377, "900 K": -252}, "c": {"600 K": -634, "900 K": -446}}, "undoped_conductivity_over_relaxation_time_1e18_per_ohm_m_s": {"600 K": 0.0042, "900 K": 0.075}, "undoped_conductivity_over_relaxation_time_by_axis_1e18_per_ohm_m_s": {"a": {"600 K": 0.0049, "900 K": 0.088}, "c": {"600 K": 0.0026, "900 K": 0.049}}, "undoped_carriers_of_each_sign_per_cm3": {"600 K": 1.7e+16, "900 K": 3.4e+17}, "fermi_level_above_the_conduction_band_bottom_eV": {"300 K": [0.01, 0.13, 0.48, null], "600 K": [-0.05, 0.11, 0.47, null], "900 K": [-0.13, 0.08, 0.45, null]}, "conductivity_mass_in_electron_masses": {"300 K": [0.12, 0.14, 0.22, null], "600 K": [0.13, 0.15, 0.23, null], "900 K": [0.15, 0.16, 0.23, null]}, "seebeck_mass_in_electron_masses": {"300 K": [0.11, 0.12, 0.16, null], "600 K": [0.12, 0.12, 0.16, null], "900 K": [0.13, 0.13, 0.17, null]}, "highest_power_factor_over_relaxation_time_1e10_W_per_m_K2_s": {"300 K": 1.3, "600 K": 3.6, "900 K": 6.5}, "doping_at_that_power_factor_per_cm3": {"300 K": 3e+18, "600 K": 1e+19, "900 K": 2e+19}, "seebeck_coefficient_at_that_power_factor_microvolt_per_K": {"300 K": -136, "600 K": -135, "900 K": -134}, "gap_of_these_bands_eV": 0.7}, "ground_state": {"method": "r²SCAN+rVV10", "program": "dft", "energy_above_hull_meV_per_atom": 99, "magnetic_order": "none"}, "notes_on_the_results": {"notes": ["The undoped crystal's own electrons and holes change the coefficient by 10 μV/K or more up to 10¹⁸ per cm³ at 900 K, and the second set's often at heavier doping and lower temperature too. Those values hang on the gap, and on giving electrons and holes the same relaxation time. r²SCAN usually makes a gap too narrow. HSE06 gives these bands a gap of 1.12 eV.", "The bands have a gap of 0.70 eV, against a gap of 0.79 eV without spin–orbit coupling.", "Within 0.3 eV of their bottom, the conduction bands have minima at Γ (one valley).", "The undoped values hang on the gap, and the coefficient above all on the assumption that electrons and holes have the same relaxation time. At 600 K they hold only for a perfect crystal, since a real one's defects can outnumber so few carriers. At 300 K the gap is too wide for the sums to give them.", "A null Seebeck coefficient at one doping is where the Fermi level would lie over 0.5 eV beyond the gap, which wasn't calculated."]}, "run_times": {"this_property": ["r²SCAN single point, 2 runs (4 atoms): 7 s (108 k-points) and 9 s (392 k-points) on 4 vCPUs (AMD EPYC).", "r²SCAN single point with band energies, 3 runs (4 atoms, 256 k-points): from 5 s (bands at 15 k-points) to 17 s (bands at 150 k-points) on 4 vCPUs (AMD EPYC), summing to 30 s.", "r²SCAN+SOC single point with band energies, 4 runs (4 atoms, 196 k-points): from 16 s (bands at 12 k-points) to 22 s (bands at 56 k-points) on 4 vCPUs (AMD EPYC), summing to 79 s.", "BoltzTraP2, band interpolation and Boltzmann transport (4 atoms, 8 bands, 144 irreducible k-points): 16 s on 4 vCPUs (AMD EPYC).", "BoltzTraP2, band interpolation and search for valleys (4 atoms, 8 bands, 144 irreducible k-points): 11 s on 4 vCPUs (AMD EPYC).", "Together these used 10 vCPU-minutes."]}}